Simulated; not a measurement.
{"formula": "C18H18Cu3N18Na2O6", "space_group": "P-1", "property": "refractive index and optical absorption", "method": {"name": "r²SCAN+rVV10 by independent particles, moved to HSE06's gap, without excitons, local fields, phonons or spin–orbit coupling", "program": "dft", "known_error": "We have no test on magnets, and in our tests on 54 other crystals with direct gaps over 1.2 eV, it missed the refractive index measured below the gap by 3% on average."}, "notes": ["The onsets share the error of HSE06's gap. In our tests on nine magnetic oxides of copper, HSE06's gap was always wider than the measured one, by 1.4 eV on average.", "Coordinates of k are in the reciprocal axes of the conventional cell.", "The remaining notes are on the crystal's structure and ground state.", "r²SCAN makes azides too stable beside N₂. So an azide can seem stable though the real one would release energy by giving off N₂.", "Without a U, the gap in r²SCAN+rVV10 of a compound with moments on an open d shell can be several times too narrow.", "r²SCAN+rVV10 can choose the wrong magnetic order, or give one to a crystal that really has none."], "caution": "Some of these results are doubtful; see the notes after them.", "structure": {"cell": {"a": 8.945, "b": 9.205, "c": 10.497, "alpha": 62.95, "beta": 69.78, "gamma": 66.97}, "sites": [["Na", "2i", 0.3253, 0.8979, 0.1411], ["Cu", "1a", 0, 0, 0], ["Cu", "2i", 0.0485, 0.549, 0.102], ["C", "2i", 0.0352, 0.1408, 0.3088], ["C", "2i", 0.0409, 0.8764, 0.7811], ["C", "2i", 0.0508, 0.7522, 0.615], ["C", "2i", 0.2095, 0.7809, 0.7881], ["C", "2i", 0.2182, 0.6589, 0.623], ["C", "2i", 0.2912, 0.0529, 0.3876], ["C", "2i", 0.2954, 0.7887, 0.8753], ["C", "2i", 0.2959, 0.6734, 0.7066], ["C", "2i", 0.4634, 0.9392, 0.3566], ["O", "2i", 0.05, 0.0237, 0.1486], ["O", "2i", 0.1962, 0.0467, 0.3047], ["O", "2i", 0.2387, 0.8721, 0.9569], ["N", "2i", 0.0638, 0.2658, 0.8294], ["N", "2i", 0.1028, 0.2891, 0.7011], ["N", "2i", 0.1403, 0.3969, 0.9893], ["N", "2i", 0.1448, 0.3028, 0.5805], ["N", "2i", 0.2509, 0.4704, 0.1722], ["N", "2i", 0.2697, 0.2919, 0.9815], ["N", "2i", 0.272, 0.5453, 0.2294], ["N", "2i", 0.2992, 0.6136, 0.2844], ["N", "2i", 0.3937, 0.1886, 0.9734], ["H", "2i", 0.0086, 0.2614, 0.4517], ["H", "2i", 0.2324, 0.0083, 0.5035], ["H", "2i", 0.283, 0.577, 0.5607], ["H", "2i", 0.2904, 0.1845, 0.3527], ["H", "2i", 0.4266, 0.7134, 0.8698], ["H", "2i", 0.4241, 0.6017, 0.7131], ["H", "2i", 0.4611, 0.8086, 0.3916], ["H", "2i", 0.4558, 0.0639, 0.5841], ["H", "2i", 0.4806, 0.0152, 0.7598]], "relaxed_in": "r²SCAN+rVV10", "starting_structure": "a measured one from the Crystallography Open Database"}, "values": {"refractive_index_at_long_wavelengths": 1.88, "electronic_permittivity": 3.54, "refractive_index_at_589_nm": 2.0, "refractive_index_at_589_nm_by_polarisation": {"at 50° from b": 1.61, "at 26° from a": 2.07, "at 30° from c": 2.27}, "birefringence_at_long_wavelengths": 0.525, "birefringence_at_589_nm": 0.659, "abbe_number": null, "onset_of_direct_absorption_at_1_per_μm_eV": 2.34, "onset_above_band_gap_eV": 0.18, "onset_of_direct_absorption_at_10_per_μm_eV": 3.38, "direct_absorption_at_589_nm_per_μm": 0, "efficiency_of_an_ideal_solar_cell_0.5_μm_thick_by_direct_absorption_percent": 10.4}, "ground_state": {"method": "r²SCAN+rVV10", "program": "dft", "energy_above_hull_meV_per_atom": 374, "magnetic_order": "ferromagnetic", "kind_of_order_is_decided_in_this_method": false}, "notes_on_the_results": {"notes": ["Every transition is moved up by 1.19 eV, which makes the least direct gap 2.19 eV, as in HSE06. The band gap in HSE06 is 2.15 eV, and without phonons nothing is absorbed between the two.", "The transition across r²SCAN+rVV10's least direct gap, at the zone-boundary point k = (0.5, 0, 0.5), is forbidden or nearly so: its Kane energy 2|p|²/m is under 0.01 eV. The first transition at that point whose mean Kane energy is 1 eV or more lies 2.39 eV higher.", "Some polarisation reaches 1 per μm at 2.31 eV, but from 2.53 to 2.78 eV none does, and only at 3.27 eV do they all. The first polarisation lies at 11° from b and the last at 43° from b, 54° apart. In between, the strongest absorption falls back to 0.28 per μm, at 2.76 eV.", "Up to 9 eV, the mean ε₂, smoothed by 0.1 eV, has 7 peaks, of which the lowest in energy and the most prominent are 0.37 at 2.4 eV, 2.9 at 3.6 eV, 2.5 at 4.5 eV and 4.3 at 7.2 eV.", "The mean index rises by 0.0341 from 656 to 486 nm, for an Abbe number of 29.4, which doesn't count, since the crystal absorbs at or near those wavelengths.", "Sunlight (AM1.5G) offers 11.4 mA/cm² above the band gap of 2.15 eV, of which a film 500 nm thick on a mirror, with no reflection at its front, absorbs 6.2. With only the radiative loss of a perfect absorber with that gap, a film's efficiency would be 10.4%. That is as uncertain as the absorption near the edge.", "The shift exceeds the gap that it corrects, so the strength of the absorption near the edge is uncertain. Where that absorption is strong, the index is uncertain too, even at long wavelengths. In a magnet one shift for all transitions is crude, and those within an ion's own shell, which colour many such crystals, are missing. Local fields would lower the index and the absorption most for light polarised perpendicular to its layers. In our tests on four layered semiconductors, that index less the one within the layers was 0.2 to 0.6 too high, so a large birefringence may be half the real one, and a small one many times too small or of the wrong sign.", "A weaker band lies below the main absorption, and the onset at 1 per μm may be either's.", "The remaining notes are on the crystal's structure and ground state.", "Its volume ends 6% smaller than in the measured structure from which it began. The calculation leaves out thermal and zero-point expansion.", "The magnetic order is undecided, since the lowest states are too close to rank with confidence."]}, "run_times": {"this_property": ["HSE06 single point with band energies (65 atoms, 12 k-points, bands at 7 k-points, spin-polarised): 85 s on 32 vCPUs (AMD EPYC).", "r²SCAN+rVV10 single point with independent-particle optics (65 atoms, 64 k-points, 310 bands, k·p interpolation between the k-points, spin-polarised): 4.7 min on 16 vCPUs (AMD EPYC).", "r²SCAN+rVV10 single point with independent-particle optics (65 atoms, 64 k-points, 1 k-point for the optics, 79 empty bands, spin-polarised): 4.0 min on 16 vCPUs (AMD EPYC).", "Together these used 3.1 vCPU-hours."]}}